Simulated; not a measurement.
{"formula": "InCr(BF4)F2", "space_group": "P1", "property": "surface energy and band edges", "of": {"face": "(-1 1 1)", "terminations": ["F, with F at 0.86 Å and CrBF2 at 1.03 Å beneath it as cut", "F, with In at 0.80 Å beneath it as cut"]}, "method": {"name": "r²SCAN+U (U = 1 eV on Cr) on a slab", "program": "dft"}, "notes": ["The cut breaks 2.3 Cr–F (2.48 Å) bonds per nm², besides 2.3 In–F (2.61 Å) contacts, for the two new faces together.", "The slab's two sides differ, so its energy and stress are their means, and any pair of numbers is in the order of the terminations.", "With a U, the d or f electrons at a face may have several states, and no other was sought.", "The slab is bare and stoichiometric. A learned potential (PET-OMat) chose its cut.", "The remaining notes are on the crystal's structure and ground state.", "In our tests on five chlorides and bromides, the gap in r²SCAN with a U was up to 1.5 eV too narrow. We have tested no fluoride, whose gap may be several eV too narrow.", "r²SCAN+U can choose the wrong magnetic order, or give one to a crystal that really has none."], "caution": "Some of these results are doubtful; see the notes after them.", "values": {"mean_surface_energy_J_per_m2": null, "ionisation_energy_eV": null, "electron_affinity_eV": null}, "structure": {"cell": {"a": 4.822, "b": 5.489, "c": 5.922, "alpha": 96.1, "beta": 100.01, "gamma": 104.5}, "sites": [["In", "1a", 0, 0, 0], ["Cr", "1a", 0.2692, 0.7944, 0.6004], ["B", "1a", 0.6797, 0.3293, 0.461], ["F", "1a", 0.0164, 0.8353, 0.3279], ["F", "1a", 0.459, 0.4487, 0.4368], ["F", "1a", 0.5255, 0.7656, 0.8785], ["F", "1a", 0.5902, 0.1038, 0.5623], ["F", "1a", 0.7515, 0.2659, 0.2523], ["F", "1a", 0.9331, 0.4835, 0.6244]], "relaxed_in": "r²SCAN+U (U = 1 eV on Cr)", "starting_structure": "a calculated one from the Alexandria database", "slab": {"atoms": 54, "thickness_A": 20.5, "surface_cell": {"a": 6.33, "b": 6.96, "gamma": 79.3}}}, "ground_state": {"method": "r²SCAN+U", "program": "dft", "energy_above_hull_meV_per_atom": 92, "magnetic_order": "ferromagnetic", "kind_of_order_is_decided_in_this_method": false}, "notes_on_the_results": {"notes": ["As cut, the slab has an electric field inside, from a polar cut or from charge that passes between its sides, and it wasn't relaxed. Another termination of this face needn't have one. Such a field tilts a slab's levels, and makes its energy depend on its thickness. So its figures are unreliable, and none is given as a value.", "The remaining notes are on the crystal's structure and ground state.", "The lowest calculated mixture of competing phases rests on the fitted energy of Cr, with which that metal's compounds are usually off by 0.1 eV for each of its atoms, and seldom by over 0.3. Alloys and other metal-rich compounds of Cr are left out in r²SCAN+U, and one of them might lower the mixture.", "The magnetic order is undecided, since the lowest states are too close to rank with confidence.", "The gap depends on the order: in r²SCAN+U and on the same k-points, another state, with opposed spins and no net moment, has a gap that is 0.15 eV wider."], "on_the_method": {"known_error": "None applies, since it gives no value."}}, "run_times": {"this_property": ["The learned potential PET-OMat, first guess at the structure, which DFT may not use (9 atoms): 11 s on 4 vCPUs (Intel Xeon).", "The learned potential PET-OMat, screening and relaxations of candidate slabs, 6 runs (at most 96 atoms): from 1.8 min (1 face) to 7.5 min (12 faces) on 16 vCPUs (AMD EPYC), summing to 18 min.", "r²SCAN+U single point, 22 runs (spin-polarised): from 13 s (18 atoms, 60 k-points) to 18 min (54 atoms, 63 k-points, cell with vacuum) on 16 vCPUs (AMD EPYC), summing to 84 min.", "r²SCAN+U single point, 4 runs (9 atoms, spin-polarised): from 17 s (72 k-points) to 25 s (96 k-points) on 4 vCPUs (AMD EPYC), summing to 87 s.", "r²SCAN+U single point with band energies (9 atoms, 60 k-points, bands at 1 k-point, spin-polarised): 19 s on 4 vCPUs (AMD EPYC).", "HSE06 single point with band energies (9 atoms, 60 k-points, bands at 5 k-points, spin-polarised): 21 s on 16 vCPUs (AMD EPYC).", "Together these used 28 vCPU-hours.", "These runs were for 7 cuts of its faces together."]}}